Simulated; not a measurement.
{"formula": "RhSb3", "space_group": "Im-3", "property": "relaxed structure and ground state", "method": {"name": "MS2", "program": "VASP 6.6.1", "in_general": "The crystal is relaxed with density functional theory in VASP, a plane-wave PAW code, using MS2, a meta-GGA functional, with spin. DFT starts from a learned potential's guess (PET-MAD or PET-OMat) where that lies near the starting structure, and from the starting structure too where the guess goes far. A few collinear magnetic orders are tried wherever a moment survives, and the relaxation keeps the starting symmetry unless such an order lowers it. All this is at 0 K, for perfectly ordered crystals, without zero-point energy, spin–orbit coupling, a Hubbard U or long-range dispersion forces. VASP gives the energies, forces and stresses, and our own optimiser moves the atoms and the cell, with the stress corrected for the finite cutoff. In our tests, runs on one structure settled in states up to 0.17 eV per atom apart, and volumes were up to 8% too small."}, "structure": {"cell": {"a": 9.27}, "sites": [["Rh", "8c", 0.25, 0.25, 0.25], ["Sb", "24g", 0, 0.155, 0.3399]], "relaxed_in": "MS2", "starting_structure": "a measured one from the Crystallography Open Database", "before_relaxation": {"space_group": "Im-3", "cell": {"a": 9.232}, "sites": [["Rh", "8c", 0.25, 0.25, 0.25], ["Sb", "24g", 0, 0.1517, 0.342]]}}, "values": {"volume_Å3_per_atom": 24.9, "density_g_per_cm3": 7.81, "formation_energy_eV_per_atom": -0.435, "band_gap_eV": 0.0, "magnetic_order": "none"}, "measured": ["Measured at an unlisted temperature: a = 9.232 Å (Acta Chemica Scandinavica A 28, 99, 1974; COD 9015265). The relaxed volume is 1.2% larger. In the measured cell, the relaxed fractional coordinates put every atom within 0.04 Å of its measured place."], "notes_on_the_results": {"notes": ["Relaxed RhSb₃: space group Im-3, 16 atoms in the primitive cell, 24.90 Å³ per atom, 7.81 g/cm³", "Neighbours: Rh has 6 Sb at 2.62 Å [octahedron, angles 85 to 95°]. Sb has 2 Rh at 2.62 Å and 2 Sb at 2.87 and 2.97 Å.", "Formation energy: −0.435 eV per atom, from fcc Rh (space group Fm-3m) and rhombohedral Sb (space group R-3m).", "Magnetism: no moments survive from a start with parallel spins.", "Band gap (MS2): none, or under 0.05 eV, as the valence and conduction bands touch or nearly do. They are at most 0.01 eV apart, and the search goes no further. The density of states at the Fermi level, averaged over about 0.1 eV, is under 0.02 per eV per atom."]}, "run_times": {"this_calculation": ["VASP, MS2 single point (16 atoms, 3×3×3 k-mesh, spin-polarised, light settings): 13 min on 4 vCPUs (AMD EPYC).", "VASP, MS2 single point (16 atoms, 5×5×5 k-mesh): 8.2 min on 16 vCPUs (AMD EPYC).", "The learned potential PET-OMat, finite-difference Hessian to precondition DFT's relaxation (16 atoms): 13 s on 4 vCPUs (AMD EPYC).", "VASP, MS2 relaxation (16 atoms, 4×4×4 k-mesh, 3 steps): 7.8 min on 16 vCPUs (AMD EPYC).", "VASP, MS2 single point with band energies (16 atoms, 5×5×5 k-mesh, bands at 99 k-points): 33 min on 16 vCPUs (AMD EPYC).", "Together these used 14 vCPU-hours."]}}